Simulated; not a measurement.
{"material": "amorphous Si₂₁Se₇₉", "family": "infrared chalcogenide glasses", "design": {"base": "Se", "second": "Si", "second_percent": 21, "third": null, "third_percent": 0, "fourth": null, "fourth_percent": 0}, "nominal_atomic_percent": {"Se": 79.0, "Si": 21.0}, "method": "One cell of this glass, which learned potentials quenched from the melt and DFT then relaxed. One cell's values scatter about the glass's. The melts were cooled under a load, which was chosen to bring six trial glasses near their measured densities. So fast a quench leaves more disorder than a real glass has, and the composition may really crystallise or unmix. VASP then calculated the cells in r²SCAN+rVV10 at one k-point, without spin. A cell counts as relaxed if no force is over 0.15 eV/Å. A learned potential proposes how the ions follow a strain or a field, and directions in which it slides are pinned. That can leave one cell's modulus a fifth too high. The moduli are Voigt's averages, an upper bound. Neighbours are counted within 0.4 Å of the sum of their covalent radii but not across four-membered rings, and their means are over the atoms. The mean bond length averages each kind of bond's median. The formation energy is from the elements' crystals and molecules, whose runs had their own cutoff and k-meshes, with no correction. The electrons' responses are plain r²SCAN's. The spectrum is of independent electrons on a finer mesh, with the empty bands raised by HSE06's shift. Tauc's line is fitted where α is 100,000 to 400,000 per cm. The index is at 1550 nm, from that spectrum alone. The index leaves out the defects' absorption, below the Tauc gap or under 0.25 eV in r²SCAN. A nearly gapless cell's index can be a fifth from the others'.", "check_against_measurements": {"summary": "Against measurements on chalcogenide films and glasses, this method's mean error, and its root-mean-square error in a change, were: density 3% low and 4% (32 cases, and 1 with no value); Young's modulus 14% low and 20% (32 cases); index 7% high and 11% (18 cases); dielectric constant κ 4% high and 24% (8 cases, and 2 with no value); Tauc gap 22% low and 29% (27 cases). Over amorphous materials of all sorts, they were 1% high and 2% for 50 bond lengths, and 1% high and 13% for 53 coordination numbers. Between like materials the Tauc gap did no better than predicting no change. There were too few cases to judge dielectric constant κ. No formation energy or thermal conductivity was compared.", "properties": {"density": {"bar": "met", "least_change_taken_as_resolved": "10%"}, "Young's modulus": {"bar": "missed, with an error in a change of 20%, against a bar of 13% and 44% for predicting no change", "least_change_taken_as_resolved": "22%"}, "refractive index": {"bar": "missed, with an error in a change of 11%, against a bar of 3.5% and 22% for predicting no change", "least_change_taken_as_resolved": "13%"}, "mean bond length": {"bar": "missed, with an error in a change of 2.7% among films, against a bar of 2% and 22% for predicting no change", "least_change_taken_as_resolved": "4%"}, "mean coordination number": {"bar": "missed, with an error in a change of 13% (15% among films), against a bar of 10% and 69% for predicting no change", "least_change_taken_as_resolved": "17%"}}, "failed": {"Tauc gap, between like materials": "an error in a change of 29%, against a bar of 9% and 24% for predicting no change"}}, "atoms_in_the_cell": {"Se": 79, "Si": 21}, "density_g_per_cm3": 3.586, "youngs_modulus_gpa": 8.098, "mean_coordination": 2.42, "mean_bond_length_angstrom": 2.308, "formation_energy_ev_per_atom": -0.236, "bulk_modulus_gpa": 8.381, "shear_modulus_gpa": 3.024, "failures": [], "structure_from_the_learned_potential": {"cubic_cell_side_angstrom": 14.642, "positions_angstrom": {"Se": [[3.704, 4.852, 11.894], [6.96, 0.755, 14.307], [9.534, 3.664, 0.052], [13.679, 0.251, 6.979], [3.603, 5.354, 6.333], [8.161, 8.643, 2.331], [1.638, 6.872, 14.369], [12.572, 8.231, 2.2], [8.182, 2.075, 3.01], [1.511, 6.944, 2.899], [2.958, 2.764, 8.7], [10.849, 5.938, 5.568], [8.438, 13.377, 9.494], [0.606, 13.297, 10.008], [2.772, 4.917, 2.87], [0.241, 2.652, 0.957], [12.972, 5.431, 14.572], [2.807, 14.0, 6.996], [1.581, 1.629, 12.206], [3.814, 10.265, 7.058], [7.46, 3.487, 11.889], [10.611, 4.158, 4.032], [8.428, 13.023, 2.035], [14.011, 2.594, 11.879], [9.835, 7.078, 10.316], [10.41, 9.526, 7.267], [14.241, 2.13, 8.26], [6.902, 8.308, 7.115], [5.634, 10.786, 10.112], [7.396, 4.204, 5.94], [7.933, 6.863, 13.404], [0.269, 11.569, 6.642], [7.533, 0.394, 6.387], [5.246, 14.28, 2.794], [13.084, 1.33, 10.233], [3.692, 11.848, 13.141], [4.86, 8.309, 4.16], [13.98, 8.155, 5.66], [6.503, 6.788, 8.861], [2.003, 11.372, 9.836], [2.598, 5.058, 8.468], [4.891, 14.127, 10.768], [9.846, 0.794, 6.524], [3.594, 8.396, 11.66], [12.577, 3.001, 4.41], [14.26, 12.859, 13.276], [5.362, 10.951, 1.413], [13.995, 4.865, 3.871], [2.095, 13.96, 1.101], [0.212, 6.373, 11.247], [8.561, 5.713, 8.868], [2.531, 3.365, 13.358], [10.558, 10.424, 5.108], [11.314, 11.944, 11.482], [4.99, 7.559, 0.614], [11.843, 12.387, 5.319], [13.267, 8.992, 13.124], [10.121, 0.695, 12.111], [11.317, 6.854, 0.78], [5.316, 2.913, 8.671], [0.446, 10.616, 1.51], [3.038, 11.714, 3.98], [14.021, 7.461, 7.876], [11.387, 4.902, 7.571], [7.87, 6.307, 2.591], [10.834, 5.41, 11.627], [7.757, 12.329, 12.777], [13.424, 14.009, 2.212], [2.547, 9.797, 13.362], [11.428, 11.307, 0.638], [6.692, 11.467, 4.962], [1.591, 8.099, 4.936], [10.661, 14.292, 4.66], [8.26, 9.978, 8.072], [5.8, 4.079, 0.609], [10.955, 14.604, 14.197], [13.747, 5.128, 7.737], [1.311, 1.609, 4.097], [4.764, 2.141, 4.969]], "Si": [[6.762, 6.136, 0.588], [4.653, 10.421, 4.961], [0.612, 0.728, 2.111], [6.437, 12.333, 2.883], [6.691, 12.678, 10.787], [7.42, 2.952, 14.113], [7.033, 2.127, 4.999], [7.22, 0.315, 1.901], [3.89, 12.071, 10.895], [5.234, 3.737, 6.547], [8.978, 4.913, 12.859], [0.16, 12.792, 0.849], [13.132, 9.787, 0.623], [0.705, 13.529, 7.728], [9.44, 13.24, 11.533], [5.895, 8.897, 2.201], [2.477, 11.886, 6.178], [12.013, 12.669, 13.53], [14.229, 6.946, 13.37], [2.298, 6.607, 12.196], [0.931, 3.554, 2.947]]}}, "structure_relaxed_by_dft": {"cubic_cell_side_angstrom": 14.678, "positions_angstrom": {"Se": [[3.769, 4.879, 11.927], [7.085, 0.754, 14.4], [9.592, 3.721, 0.055], [13.769, 0.387, 7.007], [3.569, 5.314, 6.294], [8.182, 8.683, 2.324], [1.583, 6.836, 14.382], [12.607, 8.19, 2.185], [8.253, 2.062, 3.045], [1.56, 6.952, 2.862], [2.94, 2.83, 8.739], [10.833, 6.144, 5.51], [8.415, 13.426, 9.539], [0.6, 13.39, 10.01], [2.742, 4.876, 2.811], [0.136, 2.623, 0.975], [12.975, 5.394, 14.562], [2.856, 14.062, 7.013], [1.692, 1.58, 12.223], [3.819, 10.311, 7.089], [7.468, 3.479, 11.971], [10.62, 4.237, 4.078], [8.451, 13.014, 2.077], [14.123, 2.479, 12.05], [9.681, 7.164, 10.397], [10.501, 9.488, 7.274], [14.266, 2.261, 8.31], [6.977, 8.441, 7.059], [5.609, 10.809, 10.162], [7.46, 4.18, 5.982], [7.902, 6.884, 13.417], [0.275, 11.692, 6.621], [7.569, 0.35, 6.388], [5.273, 14.302, 2.824], [13.185, 1.37, 10.294], [3.68, 11.823, 13.187], [4.891, 8.305, 4.178], [14.108, 8.26, 5.645], [6.442, 6.929, 8.785], [1.972, 11.444, 9.852], [2.605, 5.116, 8.458], [4.871, 14.149, 10.844], [9.89, 0.716, 6.57], [3.595, 8.385, 11.677], [12.571, 3.089, 4.553], [14.274, 12.828, 13.283], [5.358, 10.967, 1.434], [14.072, 4.869, 4.0], [2.077, 13.952, 1.065], [0.219, 6.341, 11.231], [8.41, 5.739, 8.946], [2.721, 3.28, 13.363], [10.612, 10.401, 5.125], [11.302, 11.927, 11.509], [4.995, 7.567, 0.626], [11.889, 12.37, 5.335], [13.239, 8.949, 13.134], [10.139, 0.652, 12.166], [11.331, 6.807, 0.777], [5.31, 2.947, 8.683], [0.43, 10.578, 1.473], [3.069, 11.735, 3.994], [14.195, 7.599, 7.883], [11.347, 5.29, 7.601], [7.933, 6.343, 2.568], [10.789, 5.484, 11.594], [7.763, 12.32, 12.818], [13.46, 13.967, 2.216], [2.519, 9.774, 13.355], [11.443, 11.286, 0.629], [6.723, 11.456, 4.976], [1.653, 8.139, 4.878], [10.739, 14.304, 4.69], [8.37, 10.025, 8.106], [5.843, 4.078, 0.666], [10.954, 14.56, 14.24], [13.699, 5.304, 7.725], [1.339, 1.572, 4.058], [4.807, 2.157, 4.96]], "Si": [[6.781, 6.151, 0.59], [4.67, 10.422, 4.989], [0.592, 0.692, 2.092], [6.444, 12.34, 2.905], [6.675, 12.697, 10.84], [7.477, 2.965, 14.202], [7.084, 2.115, 5.029], [7.268, 0.302, 1.96], [3.86, 12.097, 10.94], [5.259, 3.754, 6.547], [8.986, 4.944, 12.892], [0.149, 12.769, 0.826], [13.14, 9.749, 0.6], [0.729, 13.647, 7.729], [9.434, 13.249, 11.575], [5.91, 8.91, 2.215], [2.498, 11.953, 6.192], [12.025, 12.642, 13.55], [14.228, 6.909, 13.349], [2.292, 6.588, 12.224], [0.885, 3.535, 2.948]]}}, "run_times": ["melt and quench on a learned NEP in LAMMPS, and an anneal on PET-MAD-S 1.6, 6 runs (100 atoms): 1,043 to 1,323 s each on 4 vCPUs (AMD EPYC).", "r²SCAN+rVV10 relaxation in VASP, 6 runs (100 atoms): 426 to 1,752 s each on 16 vCPUs (AMD EPYC, Intel Xeon).", "r²SCAN response to a field in VASP, 4 runs (100 atoms): 963 to 1,831 s each on 16 vCPUs (AMD EPYC, Intel Xeon).", "r²SCAN+rVV10 force constants in VASP, 4 runs (100 atoms): 584 to 815 s each on 16 vCPUs (AMD EPYC).", "r²SCAN+rVV10 elastic constants in VASP, 6 runs (100 atoms): 671 to 1,159 s each on 16 vCPUs (AMD EPYC, Intel Xeon).", "HSE06 levels in VASP, 4 runs (100 atoms): 189 to 225 s each on 16 vCPUs (AMD EPYC, Intel Xeon).", "r²SCAN optical spectrum in VASP, 4 runs (100 atoms): 489 to 670 s each on 16 vCPUs (AMD EPYC, Intel Xeon)."]}